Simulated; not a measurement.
{"formula": "Zn2TeSe", "space_group": "Cm", "property": "point defect", "of": {"defect": "Se on Te's site", "site": ["Te", "2a", 0.6761, 0, 0.54]}, "method": {"name": "DD-RSH-CAM supercell at one k-point, with the atoms held where r²SCAN+rVV10 left them after a search in PBEsol, and corrected for its size", "program": "VASP 6.6.1, with our DFT code for the band gap and the permittivities, and pydefect 0.10.1 for the correction", "known_error": "This sort of defect wasn't checked systematically, but donors' levels deeper than 0.1 eV were 0.4 eV from measured ones on average, and anion vacancies' 0.2 eV."}, "notes": ["Charges from +2 to −2 were calculated, in a supercell of 48 atoms whose images lie 11.0 Å apart. There, at one mean-value k-point, away from Γ, VASP relaxed 18 defect structures with PBEsol, and then, with r²SCAN+rVV10, the best at each charge that the defect held. A relaxation stops, often at its first step in the second functional, once it is predicted to gain under 4 meV more in the first or 8 meV in the second, and that gain is counted. One that runs out of steps may have up to 50 meV left. The size correction (after Kumagai and Oba) uses a static permittivity of 9.9 to 10.1 by axis. Of two sites it is on the one that is lowest at a charge of 0, by 0.00 eV in PBEsol. Its other charges were started only there, and on another site its levels may differ.", "An electron that might trap itself beside it wasn't sought. Only the nearest neighbours are listed, so longer bonds may be left out.", "The remaining notes are on the crystal's structure and ground state.", "The gap in r²SCAN+rVV10 is typically 20 to 30% too narrow, by our tests.", "With spin–orbit coupling a gap in r²SCAN+rVV10 is usually too narrow, so it needn't be nearer the real one than the gap without."], "caution": "Some of these results are doubtful; see the notes after them.", "values": {"host_band_gap_eV": 2.59, "stable_charges": [0], "transition_levels": []}, "structure": {"cell": {"a": 13.736, "b": 4.154, "c": 7.17, "beta": 100.22}, "sites": [["Zn", "2a", 0, 0, 0], ["Zn", "2a", 0.2363, 0, 0.7482], ["Zn", "2a", 0.4827, 0, 0.4668], ["Zn", "2a", 0.7463, 0, 0.2215], ["Te", "2a", 0.4301, 0, 0.8009], ["Te", "2a", 0.6761, 0, 0.54], ["Se", "2a", 0.1819, 0, 0.0543], ["Se", "2a", 0.9276, 0, 0.2906]], "relaxed_in": "r²SCAN+rVV10", "starting_structure": "a calculated one from the Alexandria database"}, "ground_state": {"method": "r²SCAN+rVV10", "program": "our DFT code", "energy_above_hull_meV_per_atom": 18, "magnetic_order": "none"}, "notes_on_the_results": {"notes": ["VASP then ran DD-RSH-CAM on one of the defect's structures and on the perfect cell, with the atoms held. Those are the states that were stable in r²SCAN or might become so, and the hybrid hasn't tested any other charge. The valence-band top is the perfect cell's highest level, moved by r²SCAN's step from its k-point to the true top, and the gap of 2.6 eV is DD-RSH-CAM's by our DFT code. These values leave out spin–orbit coupling, which narrows the ground state's gap by 0.17 eV. DD-RSH-CAM's share of exact exchange falls from 100% at short range to 14% at long range, which is the inverse of the crystal's electronic permittivity, and is half way between at 0.4 Å.", "The defect is neutral at every Fermi level, with no level found in the gap. No positive state was found to be stable in the gap. No negative state was found to be stable in the gap.", "Counting from the valence-band top, the study from r²SCAN+rVV10's energies, in HSE06's gap of 2.1 eV, has no level in the gap.", "At a charge of 0, it has 4 Zn at 2.47 to 2.51 Å, where Te had 4 Zn at 2.61 to 2.63 Å.", "Another form of this crystal is 4 meV per atom lower, so this one may be unstable to a distortion that this supercell can't hold."]}, "run_times": {"this_property": ["Our DFT code, r²SCAN DFPT permittivity and Born charges with their ground state (8 atoms, 80 k-points, 480-point k-mesh for the density and further k-points of its own for the field's response): 91 s on 16 vCPUs (AMD EPYC).", "Our DFT code, RPA@r²SCAN dielectric matrix at one q-point with its ground state (8 atoms, 4 k-points, 840 empty bands, 150 eV screening cutoff): 21 s on 16 vCPUs (AMD EPYC).", "Our DFT code, DD-RSH-CAM single point (8 atoms, 64 k-points): 2.0 min on 16 vCPUs (AMD EPYC).", "Our DFT code, DD-RSH-CAM's screened stand-in single point with band energies (8 atoms, 64 k-points, bands at 1 k-point): 2.3 min on 16 vCPUs (AMD EPYC).", "Our DFT code, r²SCAN single point, 2 runs (8 atoms): 9 s (60 k-points) and 20 s (192 k-points) on 4 vCPUs (AMD EPYC).", "Our DFT code, r²SCAN single point with band energies, 4 runs (8 atoms): from 11 s (60 k-points, bands at 15 k-points) to 27 s (60 k-points, bands at 108 k-points) on 4 vCPUs (AMD EPYC), summing to 63 s.", "Our DFT code, HSE06 single point with band energies (8 atoms, 64 k-points, bands at 1 k-point): 72 s on 16 vCPUs (AMD EPYC).", "Our DFT code, r²SCAN DFPT Γ-point phonons, permittivity and Born charges with their ground state (8 atoms, 80 k-points, 480-point k-mesh for the density and further k-points of its own for the field's response): 2.2 min on 16 vCPUs (AMD EPYC).", "pydefect, finite-size charge corrections, 14 runs: 2 to 3 s each on 4 vCPUs, summing to 31 s.", "Its runs, timed or not, include those on the perfect crystal, and the semilocal search for the defect's structures."]}}